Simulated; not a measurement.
{"material": "perovskite SrTiO₃ with 1 Zn for Ti and 1 O vacancy in 4 formula units, in the lowest arrangement found, stress-free", "wanted": "its permittivity, soft modes and gap, as a capacitor's dielectric", "series": ["perovskite SrTiO₃ with 1 M for Ti and 1 O vacancy in 4 formula units, in the lowest arrangement found, stress-free: M changes", "perovskite SrTiO₃ with n times 1 Zn for Ti and 1 O vacancy, in the lowest arrangement found, stress-free: the share changes", "perovskite SrTiO₃ with 1 Zn for Ti in 4 formula units, made neutral, in the lowest arrangement found, stress-free: what makes it neutral changes"], "method": "Plane-wave PAW DFT in VASP 6.6.1 (a patched build, r10), at 0 K and without spin, in a neutral periodic cell, Sr₄Ti₃ZnO₁₁. It has a cutoff of 600 eV, mostly the GW potentials, a correction for Pulay stress, and 16 k-points, moved a quarter of a step off Γ. The learned potential PET-MAD relaxed all 4 distinct arrangements of the added and missing atoms. It then searched for distortions from 37 shaken starts, and PBEsol relaxed its lowest 3 minima and went on from the lowest. Each functional relaxed the atoms and the lattice itself, and went on downhill wherever a vibration at Γ was unstable, alone or with a strain, whose stiffness was taken from the learned potential. So only distortions with this cell's period were tried. Force constants are by central differences: along all 54 directions in PBEsol, and along the soft and polar ones (16 in r²SCAN+rVV10 and 16 in the LDA) in the others, with PBEsol's between the rest. Optical permittivities and Born charges are by perturbation theory, which VASP doesn't have for meta-GGAs. So each permittivity that is labelled r²SCAN+rVV10 has that functional's structure and forces, but PBEsol's optical part and Born charges on that structure. For fields of 1 MV/cm, the atoms are relaxed at fixed strain under the field's forces on their zero-field Born charges, with the symmetry that the field leaves. Gaps are on a finer mesh through Γ. A hybrid's is for the r²SCAN+rVV10 structure, as PBEsol's gap there plus the hybrid's change from it on a coarse mesh. The dielectric-dependent hybrid is PBE0 with its share of exact exchange set to 1 over PBEsol's mean optical permittivity there. In r²SCAN+rVV10 the force on an atom of Zn has a numerical ripple as it crosses the real-space grid. That was measured by sliding the whole crystal rigidly, at one k-point, and taken off the force constants, though some of it remains in the structure and in the values in a field. ", "definitions": "Permittivities are relative and at fixed strain, for one domain with classical ions at 0 K, and have no part from moving walls, hopping defects or carriers. a, b and c are the conventional axes of the ideal perovskite structure, as this cell deforms them. Where it shears them, values along a, b and c are along the three perpendicular directions that lie nearest to them. A mean is a third of the trace. A numerical range is for every force constant being 0.1 eV/Å² stiffer or softer, and a permittivity is given as over a value where a direction that carries a dipole is too flat to resolve. The permittivity between two fields is the change in electric displacement over the change in field, each applied to the relaxed cell. An axis's soft mode is the lowest transverse vibration that gives at least a tenth of the ions' permittivity along it, or else the one that gives most. Where several give about a tenth, a slight change in the forces can change which that is. A negative frequency is an imaginary one. A polar distortion is one that allows a polarisation which the ions on their ideal sites wouldn't, and may be only a dopant's off-centring. Shifts are from the nearest ideal sites, less the anions' mean shift. Their polarisation has no part from the electrons, and includes that of the atoms that move around a dopant or vacancy, which isn't ferroelectricity. Space groups hold within 0.012 Å, and coordinations are Hoppe's effective ones. A cell's framework is the bonds of the cations on Ti's sites, up to 1.3 times each one's mean length. The cell counts as its phase while it keeps most of the ideal framework's bonds, gains few others, and keeps roughly its shape, so it may be tilted, distorted, or rebuilt around a dopant.", "known_errors": ["Against measurements, where the first method is judged by marks that were set beforehand. In these checks alone, a cell with any polar distortion counts as having a 1/ε of 0, since none of the measured crystals is ferroelectric.", "1/ε of titanates and KTaO₃ at room temperature, in r²SCAN+rVV10, PBEsol and the LDA: 5 values are off by a mean 46%, 61% and 32%, or with signs −43%, −61% and −12% (mark 20%). That misses. Scored again afterwards, with each polar cell's own permittivity: 5 values are off by a mean 36%, 42% and 32%, or with signs −33%, −41% and −12%.", "1/ε of rutile, titanates and BaZrO₃ under 50 K, in r²SCAN+rVV10, PBEsol and the LDA: 6 values are off by a mean 32%, 49% and 31%, or with signs −27%, −49% and −2.7% (mark 20%). That misses.", "1/ε between undoped oxides or their axes, in r²SCAN+rVV10, PBEsol and the LDA: 20 changes are off by 23%, 24% and 26% of their mean size (mark 50%); the sign is right in 20, 20 and 20 of 20 (mark 80%). That passes. Scored again afterwards, with each polar cell's own permittivity: 20 changes are off by 24%, 26% and 26% of their mean size; the sign is right in 20, 19 and 20 of 20.", "1/ε with doping or alloying, in rutile, perovskites and MgO, where Al in rutile has only a sign, in r²SCAN+rVV10, PBEsol and the LDA: 7 changes are off by 132%, 122% and 136% of their mean size (mark 50%); the sign is right in 8, 5 and 7 of 10 (mark 80%). That misses. Scored again afterwards, with each polar cell's own permittivity: 7 changes are off by 62%, 72% and 63% of their mean size; the sign is right in 8, 6 and 7 of 10.", "Whether a crystal, alloy or strained film is ferroelectric when cold, in r²SCAN+rVV10, PBEsol and the LDA: it's right in 17, 15 and 17 of 19 (mark 80%). That passes.", "SrTiO₃'s permittivity between ±1 MV/cm at room temperature, from a fit that is probably extrapolated, and which of two directions in rutile a field lowers more, in r²SCAN+rVV10, PBEsol and the LDA: 1 value is off by 39%, 54% and 17%, or with signs 39%, 54% and 17% (mark 30%); the sign is right in 1, 1 and 1 of 1 (mark 100%). That misses.", "Undoped oxides' soft modes at room temperature, in r²SCAN+rVV10, PBEsol and the LDA: 11 values are off by a mean 17%, 27% and 15%, or with signs −14%, −27% and −9% (mark 15%). That misses.", "Undoped oxides' lattice constants at room temperature, in r²SCAN+rVV10, PBEsol and the LDA: 12 values are off by a mean 0.2%, 0.3% and 1.2%, or with signs −0.2%, −0.3% and −1.2% (mark 0.5%). That passes.", "Undoped oxides' optical permittivity, which for the first method is PBEsol's on its structure, in r²SCAN+rVV10, PBEsol and the LDA: 7 values are off by a mean 15%, 16% and 15%, or with signs 15%, 16% and 15% (mark 10%). That misses.", "Undoped oxides' gaps, mostly optical ones, in HSE06, the dielectric-dependent hybrid, r²SCAN+rVV10, PBEsol and the LDA: 18 values are off by a mean 8%, 6%, 29%, 42% and 40%, or with signs −2.6%, 3.0%, −29%, −42% and −40% (mark 10%); 11 changes are off by 38%, 20%, 38%, 48% and 43% of their mean size (mark 50%); the sign is right in 10, 11, 10, 9 and 10 of 11 (mark 80%). That passes.", "Undoped SrTiO₃ is slightly ferroelectric here in r²SCAN+rVV10 and PBEsol, but not in the LDA, so a change that undoes this can raise its permittivity. The real crystal isn't polar even when cold, because of its ions' quantum motion, which is left out here.", "A ferroelectric cell's permittivity is that of one frozen domain. So a dopant or strain that makes it more polar can lower it here, and yet raise it at room temperature, by bringing the Curie point nearer. No such permittivity has a check against measurements.", "A finer k-mesh moved a soft mode's force constant by up to 0.1 eV/Å² in rutile, anatase and SrTiO₃, which is about 3% of a permittivity of 100, and 30% of one of 1,000. Equivalent axes can differ by as much. Four cases were repeated whole on finer meshes, which moved their gaps by under 1%.", "In the first 63 repeats in Quantum ESPRESSO, with other potentials, PBEsol's 1/ε differed by a median 3%. Soft crystals differed more: KTaO₃'s permittivity was about 330 here and 2,500 there, and BaO's 109 and 75.", "A doped cell is one arrangement, and not an average over them. So the arrangement, and the cell's shape, can decide the sign of a change, and of a trend with the share.", "The learned potential slightly favours polar forms. Of the first 135 cells that were searched again from another seed, two ended lower, by 1 and 4 meV per formula unit. "], "doubts": ["Some of these results are doubtful; see the notes after them."], "static_permittivity_along_a_b_c": {"r²SCAN+rVV10": [173, 194, 65.3], "PBEsol": [142, 115, 58.6], "LDA": [83.8, 86.7, 46.5]}, "mean_static_permittivity": {"r²SCAN+rVV10": 144, "PBEsol": 105, "LDA": 72.3}, "optical_permittivity_along_a_b_c": {"PBEsol on the r²SCAN+rVV10 structure": [5.3, 5.17, 5.45], "PBEsol": [5.27, 5.1, 5.41], "LDA": [5.32, 5.16, 5.45]}, "along a (the most polarisable axis in PBEsol)": {"static_permittivity's_numerical_range": {"r²SCAN+rVV10": [145, "no upper bound"], "PBEsol": [129, 159], "LDA": [79.6, 88.5]}, "permittivity_between_fields_of_±1_MV_per_cm": {"r²SCAN+rVV10": 126, "PBEsol": 113, "LDA": 78.1}, "polarisation_gained_in_each_field_uC_per_cm2": {"r²SCAN+rVV10": [11.04, 11.04], "PBEsol": [9.92, 9.92], "LDA": [6.82, 6.82]}, "energy_stored_in_each_field_J_per_cm3": {"r²SCAN+rVV10": [4.49, 4.49], "PBEsol": [4.47, 4.47], "LDA": [3.29, 3.29]}}, "soft_mode_along_a_b_c_per_cm": {"r²SCAN+rVV10": [20, 78, 90], "PBEsol": [70, 79, 79], "LDA": [118, 111, 84]}, "its_share_of_the_ions'_permittivity": {"r²SCAN+rVV10": [0.12, 0.89, 0.24], "PBEsol": [0.28, 0.15, 0.14], "LDA": [0.34, 0.27, 0.11]}, "the_cell's_lowest_and_highest_optical_vibration_per_cm": {"PBEsol": [51, 850]}, "gap_eV": {"r²SCAN+rVV10": 2.21, "PBEsol": 1.9, "LDA": 1.84, "HSE06": 3.34, "dielectric-dependent hybrid": 3.52}, "dielectric-dependent_hybrid's_share_of_exact_exchange": 0.188, "space_group": {"r²SCAN+rVV10": "Cm, with a polar distortion", "PBEsol": "Cm, with a polar distortion", "LDA": "Cm, with a polar distortion"}, "a_b_c_A": {"r²SCAN+rVV10": [3.919, 3.937, 3.901], "PBEsol": [3.917, 3.942, 3.892], "LDA": [3.881, 3.894, 3.85]}, "angles_deg": {"r²SCAN+rVV10": [89.7, 90.0, 90.0], "PBEsol": [89.3, 90.0, 90.0], "LDA": [89.4, 90.0, 90.0]}, "volume_per_formula_unit_A3": {"r²SCAN+rVV10": 60.18, "PBEsol": 60.1, "LDA": 58.18}, "mean_polar_shift_of_Ti_along_a_b_c_A": {"r²SCAN+rVV10": [0.0, -0.13, -0.014], "PBEsol": [0.0, -0.162, -0.041], "LDA": [0.0, -0.14, -0.031]}, "polarisation_of_the_ions'_shifts_by_formal_charges_uC_per_cm2": {"r²SCAN+rVV10": 15.0, "PBEsol": 20.1, "LDA": 17.7}, "mean_angle_at_the_anions_that_join_octahedra_deg": {"r²SCAN+rVV10": 169.5, "PBEsol": 166.2, "LDA": 166.7}, "what_explains_them_in_r²SCAN+rVV10": {"by_element": {"Sr": {"mean_bond_A": 2.702, "shortest_bond_A": 2.467, "coordination": 9.7, "largest_shift_A": 0.16, "mean_PBEsol_born_charge_along_a_b_c_e": [2.48, 2.62, 2.44]}, "Ti": {"mean_bond_A": 1.925, "shortest_bond_A": 1.757, "coordination": 5.5, "largest_shift_A": 0.17, "mean_PBEsol_born_charge_along_a_b_c_e": [6.11, 5.65, 6.31]}, "Zn": {"mean_bond_A": 2.007, "shortest_bond_A": 1.949, "coordination": 4.4, "largest_shift_A": 0.1, "mean_PBEsol_born_charge_along_a_b_c_e": [2.78, 1.84, 2.99]}, "O": {"largest_shift_A": 0.54, "mean_PBEsol_born_charge_along_a_b_c_e": [-2.82, -2.66, -2.88]}}, "framework's_bonds": {"ideal": 22, "lost": 0, "new": 0}, "cations_on_the_sites_beside_each_anion_vacancy": ["Ti Zn"], "valence_edge": {"over_the_mean_potential_at_the_oxygen_cores_eV": 122.2, "elements'_shares": {"O": 0.97}}, "conduction_edge": {"over_the_mean_potential_at_the_oxygen_cores_eV": 124.4, "elements'_shares": {"Ti": 0.95}}}, "changes": {"from": "perovskite SrTiO₃, stress-free", "1000 over the mean static permittivity": {"r²SCAN+rVV10": 5.4, "PBEsol": 6.4, "LDA": 12.3, "methods_agree_on_the_sign": "yes"}, "the permittivity between fields of ±1 MV/cm along the most polarisable axis": {"r²SCAN+rVV10": -113.0, "PBEsol": -154.0, "LDA": -116.9, "methods_agree_on_the_sign": "yes"}, "the gap, in eV": {"r²SCAN+rVV10": -0.17, "PBEsol": -0.22, "LDA": -0.14, "HSE06": -0.15, "dielectric-dependent hybrid": 0.1, "methods_agree_on_the_sign": "no"}}, "r²SCAN+rVV10_structure": {"cell_A": [[3.919, 3.937, 0.009], [3.919, -3.937, -0.009], [0.0, -0.018, -7.802]], "fractional_positions": {"Sr": "0.9973 0.0157 0.5130; 0.9961 0.0136 0.9903; 0.4843 0.5027 0.5130; 0.4864 0.5039 0.9903", "Ti": "0.9828 0.5172 0.7511; 0.4944 0.0056 0.7515; 0.4877 0.0123 0.2503", "Zn": "0.0177 0.4823 0.2497", "O": "0.9733 0.5267 0.4959; 0.9624 0.5376 0.0046; 0.2396 0.2604 0.7557; 0.4923 0.0077 0.5040; 0.2648 0.2352 0.2375; 0.5103 0.9897 0.9955; 0.2419 0.7551 0.7508; 0.3447 0.7111 0.2515; 0.7449 0.2581 0.7508; 0.7400 0.7600 0.7430; 0.7889 0.1553 0.2515"}}, "notes_on_the_results": {"doubts": ["In r²SCAN+rVV10 a vibration that carries a dipole is so soft that the static permittivity along a (the most polarisable axis in PBEsol) is uncertain by more than 20%.", "In r²SCAN+rVV10, PBEsol and the LDA the cell is polar, so its permittivity may be a frozen ferroelectric's, and far from that at room temperature.", "In r²SCAN+rVV10 a vibration is so flat that the space group, and the directions of any tilts or polarisation, aren't settled."]}, "run_times": ["a search with the learned potential PET-MAD (19 atoms): 167 s on 16 vCPUs (AMD EPYC).", "PBEsol relaxation in VASP, 4 runs (19 atoms): 99 to 521 s each on 16 vCPUs (AMD EPYC, Intel Xeon).", "PBEsol forces on displaced atoms in VASP, 4 runs (19 atoms): 651 to 1,117 s each on 16 vCPUs (AMD EPYC, Intel Xeon).", "r²SCAN+rVV10 relaxation in VASP, 2 runs (19 atoms): 1,023 to 1,261 s each on 16 vCPUs (AMD EPYC).", "PBEsol permittivity and Born charges by perturbation theory in VASP, 2 runs (19 atoms): 675 to 1,023 s each on 16 vCPUs (AMD EPYC).", "r²SCAN+rVV10 forces on displaced atoms in VASP, 4 runs (19 atoms): 893 to 999 s each on 16 vCPUs (AMD EPYC).", "r²SCAN+rVV10 forces on a crystal that slides across the grid in VASP (19 atoms): 530 s on 16 vCPUs (Intel Xeon).", "r²SCAN+rVV10 relaxation under constant forces in VASP, 2 runs (19 atoms): 938 to 1,306 s each on 16 vCPUs (Intel Xeon).", "r²SCAN+rVV10 levels on a fine mesh in VASP (19 atoms): 346 s on 16 vCPUs (AMD EPYC).", "PBEsol relaxation under constant forces in VASP (19 atoms): 335 s on 16 vCPUs (AMD EPYC).", "PBEsol levels on a fine mesh in VASP, 2 runs (19 atoms): 149 to 161 s each on 16 vCPUs (AMD EPYC).", "LDA relaxation in VASP (19 atoms): 300 s on 16 vCPUs (AMD EPYC).", "LDA forces on displaced atoms in VASP, 2 runs (19 atoms): 143 to 771 s each on 16 vCPUs (AMD EPYC).", "LDA permittivity and Born charges by perturbation theory in VASP (19 atoms): 569 s on 16 vCPUs (Intel Xeon).", "LDA relaxation under constant forces in VASP (19 atoms): 165 s on 16 vCPUs (Intel Xeon).", "LDA levels on a fine mesh in VASP (19 atoms): 155 s on 16 vCPUs (AMD EPYC).", "HSE06 single point in VASP (19 atoms): 498 s on 32 vCPUs (AMD EPYC).", "dielectric-dependent hybrid single point in VASP (19 atoms): 301 s on 32 vCPUs (AMD EPYC)."]}